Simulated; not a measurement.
{"formula": "LiAc(CO3)2", "space_group": "C2/c", "property": "refractive index and optical absorption", "method": {"name": "r²SCAN by independent particles, moved to HSE06's gap, without excitons, local fields, phonons or spin–orbit coupling", "program": "dft", "known_error": "In our tests on 54 crystals with direct gaps over 1.2 eV, it missed the refractive index measured below the gap by 3% on average, while Abbe numbers were about a quarter too high, and absorption near the edge was often only half the measured."}, "notes": ["Local fields, which are strong in a molecule or a molecular ion, would lower the index most along its bonds, and can halve the birefringence, though they hardly changed a carbonate's.", "The onsets share the error of HSE06's gap. In our tests on 19 crystals other than halides to which it gave over 6 eV, HSE06 missed the measured gap, mostly an edge of absorption, by 0.65 eV on average, and was usually too narrow.", "Coordinates of k are in the reciprocal axes of the conventional cell.", "The remaining notes are on the crystal's structure and ground state.", "The gap in r²SCAN is typically 20 to 30% too narrow, by our tests."], "values": {"refractive_index_at_long_wavelengths": 1.68, "electronic_permittivity": 2.82, "refractive_index_at_589_nm": 1.7, "refractive_index_at_589_nm_by_polarisation": {"at 8° from c": 1.6, "along b": 1.73, "nearly perpendicular to the bc plane": 1.75}, "birefringence_at_long_wavelengths": 0.139, "birefringence_at_589_nm": 0.145, "abbe_number": 66, "onset_of_direct_absorption_at_1_per_μm_eV": 7.32, "onset_above_band_gap_eV": 0.13, "onset_of_direct_absorption_at_10_per_μm_eV": 8.37, "direct_absorption_at_589_nm_per_μm": 0, "efficiency_of_an_ideal_solar_cell_0.5_μm_thick_by_direct_absorption_percent": 0.0}, "structure": {"cell": {"a": 10.487, "b": 8.003, "c": 7.026, "beta": 125.43}, "sites": [["Li", "4e", 0, 0.2482, 0.25], ["Ac", "4e", 0, 0.8037, 0.25], ["C", "8f", 0.2339, 0.4373, 0.6248], ["O", "8f", 0.1221, 0.091, 0.2003], ["O", "8f", 0.1275, 0.3283, 0.5583], ["O", "8f", 0.2043, 0.4224, 0.0189]], "relaxed_in": "r²SCAN", "starting_structure": "a guess, made by putting other elements into another crystal's structure, and relaxing or resizing it with learned potentials"}, "ground_state": {"method": "r²SCAN", "program": "dft", "energy_above_hull_meV_per_atom": 0, "magnetic_order": "none"}, "notes_on_the_results": {"notes": ["Every transition is moved up by 1.27 eV, which makes the least direct gap 7.26 eV, as in HSE06. The band gap in HSE06 is 7.19 eV, and without phonons nothing is absorbed between the two.", "The transition across r²SCAN's least direct gap, at a point near k = (0.71, 0.04, −0.34), is weak: its Kane energy 2|p|²/m is 0.04 eV, as a mean over polarisations. That is summed over the 2 transitions within about 0.03 eV of the lowest. The first transition at that point whose mean Kane energy is 1 eV or more lies 1.38 eV higher.", "Some polarisation reaches 1 per μm at 7.30 eV, and at 7.57 eV all of them do, a spread of 0.27 eV. The first polarisation lies along b and the last at 8° from c, 90° apart.", "Up to 14 eV, the mean ε₂, smoothed by 0.1 eV, has peaks of 5.7 at 8.9 eV and 3.1 at 11.0 eV."]}, "run_times": {"this_property": ["HSE06 single point with band energies (20 atoms, 3×3×3 k-mesh, bands at 8 k-points): 31 s on 16 vCPUs (Intel Xeon).", "r²SCAN single point with independent-particle optics, 2 runs (20 atoms, 72 k-points): 36 s (1 k-point for the optics, 63 empty bands) and 12 min (83 empty bands, k·p interpolation between the k-points) on 4 vCPUs (Intel Xeon).", "Together these used 59 vCPU-minutes."]}}